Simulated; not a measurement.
{"formula": "AgSnSeF", "space_group": "P4/nmm", "property": "relaxed structure and formation energy", "method": {"name": "r²SCAN", "program": "dft", "known_error": "On compounds other than oxides and halides in our tests, it missed measured formation enthalpies by 0.06 eV per atom and volumes by 1.6% on average. Its competing phases and elements may have used one too. Put on one zero, their energies agreed within 0.13 meV per atom in nine of ten, but about one magnetic run in fifty ended in another state."}, "notes": ["A learned potential took the relaxation's first steps, and DFT finished it. No distortion of lower symmetry was looked for, except any that an order of spins or orbitals brings, so the crystal may be unstable against one.", "The values with spin–orbit coupling rest on a further run, with no atom moved. All the others leave it out.", "The hull is built from a list of measured and predicted phases of these elements, in the same method. Most of those were relaxed by a learned potential and then loosely by DFT, which in a few left the potential's cell as it was.", "In our tests the cohesive energies of 22 transition metals missed by 0.4 eV per atom on average, and a compound carries its elements' errors in proportion.", "Our list of phases has no other structure of this formula, so none was compared.", "r²SCAN puts Cu's and Ag's filled d levels too high, so such a compound's gap is typically 0.6 to 1.1 eV too narrow, and can close."], "structure": {"origin_choice": 2, "cell": {"a": 4.059, "c": 9.476}, "sites": [["Ag", "2a", 0.75, 0.25, 0], ["Sn", "2c", 0.25, 0.25, 0.3452], ["Se", "2c", 0.25, 0.25, 0.7984], ["F", "2b", 0.75, 0.25, 0.5]], "relaxed_in": "r²SCAN", "before_relaxation": {"source": "a calculated one from the Open Quantum Materials Database", "space_group": "P4/nmm", "origin_choice": 2, "cell": {"a": 4.086, "c": 9.316}, "sites": [["Ag", "2a", 0.75, 0.25, 0], ["Sn", "2c", 0.25, 0.25, 0.3413], ["Se", "2c", 0.25, 0.25, 0.7973], ["F", "2b", 0.75, 0.25, 0.5]]}}, "values": {"formation_energy_eV_per_atom": -0.984, "energy_above_hull_meV_per_atom": 88, "cohesive_energy_eV_per_atom": 3.37, "band_gap_eV": 1.22, "gap_is_direct": false, "least_direct_gap_eV": 1.58, "density_g_per_cm3": 6.9, "volume_Å3_per_atom": 19.51, "magnetic_order": "none", "formation_energy_with_spin_orbit_eV_per_atom": -0.975, "band_gap_with_spin_orbit_eV": 1.19, "least_direct_gap_with_spin_orbit_eV": 1.55, "dimensions_of_bonding": 3, "is_polar": false, "nearest_neighbours_Å": {"Sn–F": 2.5, "Ag–Se": 2.79}, "neighbours": {"Ag": "4 Se at 2.79 Å and 4 Ag at 2.87 Å [AgSe₄ tetrahedron, angles 93 to 118°]", "Sn": "4 F at 2.50 Å and 4 Se at 3.18 Å [SnF₄Se₄ square antiprism]", "Se": "4 Ag at 2.79 Å and 4 Sn at 3.18 Å", "F": "4 Sn at 2.50 Å"}, "shortest_distances_of_other_pairs_Å": {"Ag–Sn": 3.85}, "lowest_mixture_of_other_formulas": [{"formula": "Ag8SnSe6", "space_group": "Pmn2_1", "share_of_atoms": 0.375, "formation_energy_eV_per_atom": -0.212, "structure_is_from": "the Materials Project"}, {"formula": "SnF2", "space_group": "Pbcn", "share_of_atoms": 0.375, "formation_energy_eV_per_atom": -2.406, "structure_is_from": "our own calculations"}, {"formula": "SnSe", "space_group": "Pnma", "share_of_atoms": 0.2, "formation_energy_eV_per_atom": -0.455, "structure_is_from": "the Materials Project"}, {"formula": "Ag", "share_of_atoms": 0.05}], "energy_above_that_mixture_meV_per_atom": 88}, "notes_on_the_results": {"notes": ["Through its 4 Se, Ag shares edges with 4 Ag and 4 Sn, and corners with 4 Ag (Ag–Se–Ag 93°) and 8 Sn. Through its 4 Se and 4 F, Sn shares faces with 4 Sn, edges with 4 Ag and 4 Sn, and corners with 8 Ag and 4 Sn.", "The formation energy is relative to fcc Ag, grey Sn, trigonal Se and F₂ molecules.", "The SnF₂ in the mixture lies 4 meV per atom below a measured form, which is in space group C2/c (COD 1523455).", "No moments survive from a start with parallel spins.", "The band gap is indirect, from a point near k = (0.19, 0.19, 0.25) to Γ. The least direct gap lies at a point near k = (0.34, 0, 0.5). Here k is in the reciprocal axes of the conventional cell."]}, "run_times": {"relaxation_and_ground_state": ["The learned potential PET-MAD, first guess at the structure, which DFT may not use (8 atoms): 20 s on 4 vCPUs (AMD EPYC).", "r²SCAN single point, 2 runs (8 atoms): 6 s (75 k-points) and 11 s (64 k-points, spin-polarised) on 4 vCPUs (AMD EPYC).", "r²SCAN relaxation, 2 runs (8 atoms): 14 s (64 k-points, 6 steps) and 20 s (256 k-points, 5 steps) on 4 vCPUs (AMD EPYC).", "r²SCAN single point with band energies, 4 runs (8 atoms, 64 k-points): from 8 s (bands at 22 k-points) to 11 s (bands at 59 k-points) on 4 vCPUs (AMD EPYC), summing to 39 s.", "r²SCAN+SOC single point with band energies (8 atoms, 75 k-points, bands at 14 k-points): 17 s on 4 vCPUs (AMD EPYC).", "Together these used 8.5 vCPU-minutes."]}}